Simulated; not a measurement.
{"formula": "ZnIn2Te4", "space_group": "I-4", "property": "barrier to an ion's migration", "of": {"ion": "Zn", "charge": 2, "mechanism": "interstitial", "path": "the easiest"}, "method": {"name": "r²SCAN+rVV10 in a supercell, on paths from nudged elastic bands in the learned potential PET-MAD", "program": "The DFT code, with UPET 0.3.1 and ASE 3.30 for the paths", "known_error": "For insulators' own interstitials we have compared only four barriers with measurements, and plain r²SCAN was 0.2 to 0.4 eV too low for F in three fluorites, and 0.06 for Ag in AgBr; the highest of those barriers is about 1.0 eV."}, "notes": ["The barrier is the least energy, above the lowest form of one isolated interstitial, at which the hops that were found join into an endless path. The energy to make the interstitial, its binding to other defects, and zero-point motion are left out.", "The supercell has 56 atoms and repeats every 12.3 Å, with the crystal's lattice held. The interstitial is made by adding Zn²⁺, against a uniform background charge, so no polaron goes with it.", "The potential's own figures, the hops' lengths and the size corrections come from structures that the learned potential PET-MAD relaxed and DFT didn't. The potential was trained on r²SCAN, and has no notion of charge.", "Each energy has its own size correction, for the strain between the defect and its periodic copies, which the potential finds in a cell of 280 atoms.", "The search follows a limited number of forms and hops, and can miss a lower path.", "Fixed settings of the search for hops, unless a run says otherwise: BFGS relaxes the defect's forms to 0.015 eV/Å or for 150 steps, whichever comes first. Each hop is first relaxed halfway along, in up to 5 of the roomiest ways past the atoms in between. Only hops that may bear on a barrier, and a few more, get a band, by one of those ways. Another way gets one only if its middle lies below that band's top, so a lower way can be missed. A band starts with 5 to 9 images between its ends, and has springs of 1 eV/Å² and the improved tangent. FIRE moves it to 0.3 eV/Å or for 25 steps, and then, with its top image climbing and looser limits for the others, to 0.04 eV/Å or for 80 steps. A band that passes a resting place is split there. A top image that hasn't settled is then moved on its own, by BFGS. A hop is given up if its ends relax to other places, if over 0.12 eV/Å is left on its top image, or if an atom jumps over 2.2 Å between images. In a larger cell BFGS relaxes each form and saddle to 0.01 eV/Å or for 110 steps, with a saddle kept from moving along its unstable mode, or along its band if none is found. It counts as lost there if its fastest atom's distance to one of its 4 nearest neighbours changes by over 0.3 Å. Any band still running 120 minutes into the search is stopped, and so is any relaxation at 180 minutes.", "Fixed settings of the denser bands in PET-MAD: up to 12 hops that still have no saddle, and may decide the easiest path or the barrier that was asked for, get such bands from two starts, and keep the lower. Those have 7 to 35 images between their ends, whatever number the run has set, and springs of 5 eV/Å². FIRE moves them whole for up to 250 steps, and only then do their top images climb, by BFGS. They are given up 220 minutes into the search, and in this potential the search's other two limits on time are 180 minutes longer than usual.", "Fixed settings of DFT's correction of a hop: it takes up to 10 quasi-Newton steps, which start from the potential's force constants and move no atom over 0.2 Å. They end once the next is predicted to change the energy by under 0.02 eV, or 0.06 after the last that is allowed, and that change is added. A saddle whose first forces reach 0.15 eV/Å (rms) is also tested by a step off it, if any step is left.", "The values leave out spin–orbit coupling.", "The remaining notes are on the crystal's structure and ground state.", "The gap in r²SCAN+rVV10 is typically 20 to 30% too narrow, by our tests.", "With spin–orbit coupling a gap in r²SCAN+rVV10 is usually too narrow, so it needn't be nearer the real one than the gap without."], "caution": "Some of these results are doubtful; see the notes after them.", "structure": {"cell": {"a": 6.157, "c": 12.335}, "sites": [["Zn", "2a", 0, 0, 0], ["In", "2b", 0, 0, 0.5], ["In", "2c", 0, 0.5, 0.25], ["Te", "8g", 0.2134, 0.2648, 0.8676]], "relaxed_in": "r²SCAN+rVV10", "starting_structure": "a calculated one from the Materials Project"}, "values": {"barrier_eV": 1.75, "path_crosses_the_crystal": "in the ab plane", "hops_calculated_in_DFT": [{"between": "two like interstitial sites", "length_Å": 6.16, "direction": "along a", "saddle_above_the_lowest_form_eV": 1.75}], "neighbours_of_the_moving_ion": {"at_the_limiting_saddle": "3 Te at 2.52 to 2.93 Å, 1 more Te at 3.12 Å and 3 In at 3.37 to 3.48 Å", "nearest_other_atom_there": "Zn at 3.33 Å", "nearest_Te_there_had_they_not_moved": "2.18 to 2.99 Å"}, "size_correction_in_the_barrier_eV": 0.06, "by_the_learned_potential_alone": {"barrier_eV": 1.71, "energies_along_the_limiting_hop_without_size_correction_eV": [0.0, 0.26, 1.14, 1.64, 1.57, 1.53, 1.65, 1.39, 0.53, 0.11, 0.0], "limiting_hop_bows_by_Å": 0.3}}, "ground_state": {"method": "r²SCAN+rVV10", "program": "dft", "energy_above_hull_meV_per_atom": 0, "magnetic_order": "none"}, "notes_on_the_results": {"notes": ["As the potential relaxes it, without DFT, the interstitial is at (0.50, 0.00, 0.25), with 4 Te at 2.63 Å.", "The search tries no hop longer than 6.3 Å, and the 1.75 eV hop is nearly that long, so it may have missed a lower path.", "In the potential, and before any correction for the cell's size, the limiting hop has a resting place on the way, 0.12 eV below the saddle.", "On the potential's interstitial and saddle, r²SCAN+rVV10 found forces of 0.07 eV/Å (rms). Relaxing them in r²SCAN+rVV10 moved atoms by up to 0.09 Å. That took 1 step for the interstitial and 1 step for the saddle.", "Of 2 candidate hops, the potential has a finished band for each. With no correction for the cell's size, it has the limiting hop's top at 1.65 eV. The lowest hop that this calculation left to the potential is one in which 2 atoms move together, by 4.36 and 4.35 Å, with its top at 1.99 eV.", "Joining hops into one network in all three directions takes 2.07 eV, by a calculation that rests partly on structures which only the potential relaxed.", "To the potential this lattice is squeezed, with a mean pressure of 0.6 GPa, which can shift its own values.", "In the supercell the potential has 1.65 eV for the saddle that limits its own easiest path, and on the same structures, with no atom moved, a second potential, PET-OMat, has 1.34 eV."]}, "run_times": {"this_property": ["The learned potential PET-MAD, relaxations and nudged elastic bands for an interstitial's hops, then single points of the smaller cell in PET-OMat (57 atoms, at least 2 paths, minima and saddles relaxed again with 281 atoms): 11 min on 16 vCPUs (AMD EPYC).", "The learned potential PET-MAD, finite-difference Hessian to precondition DFT's steps, 2 runs (57 atoms): 51 to 53 s each on 4 vCPUs (AMD EPYC).", "r²SCAN+rVV10 single point, 4 runs (57 atoms, 1 k-point, charged cell): 39 to 46 s each on 4 vCPUs (AMD EPYC), summing to 2.8 min.", "Together these used 3.3 vCPU-hours."]}}